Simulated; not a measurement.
{"material": "amorphous Hf₈₁Ba₁₉ oxide", "family": "amorphous high-κ oxides", "design": {"base": "Hf", "second": "Ba", "second_percent": 19, "third": null, "third_percent": 0, "fourth": null, "fourth_percent": 0, "nitrogen": 0}, "nominal_atomic_percent": {"Ba": 6.76, "Hf": 28.83, "O": 64.41}, "method": "One cell of this glass, which learned potentials quenched from the melt and DFT then relaxed. One cell's values scatter about the glass's. Springs kept the hot anions from pairing. So fast a quench leaves more disorder than a real glass has, and the composition may really crystallise or unmix. VASP then calculated the cells in r²SCAN+rVV10 at one k-point, without spin. A cell counts as relaxed if no force is over 0.15 eV/Å. A learned potential proposes how the ions follow a strain or a field, and directions in which it slides are pinned. That can leave one cell's modulus a fifth too high. The moduli are Voigt's averages, an upper bound. Neighbours are counted within 1.32 times the cation's usual distance to its three nearest anions, and their means are over the cations. The mean bond length averages each kind of bond's median. The formation energy is from the elements' crystals and molecules, whose runs had their own cutoff and k-meshes, with no correction. The electrons' responses are plain r²SCAN's. The spectrum is of independent electrons on a finer mesh, with the empty bands raised by HSE06's shift. Tauc's line is fitted where α is 30,000 to 200,000 per cm, and no gap is given where it ends well below the cells' lowest transitions. The index is at 633 nm, from ε∞ in a finite field, with that spectrum's dispersion.", "check_against_measurements": {"summary": "Against measurements on dense films and bulk glasses of oxides and oxynitrides, this method's mean error, and its root-mean-square error in a change, were: density 1% low and 5% (45 cases); Young's modulus 18% low and 21% (29 cases); index 1% high and 3% (34 cases); dielectric constant κ 3% low and 37% (76 cases); Tauc gap 13% low and 23% (31 cases, and 1 with no value). Over amorphous materials of all sorts, they were 1% high and 2% for 50 bond lengths, and 1% high and 13% for 53 coordination numbers. No formation energy or thermal conductivity was compared.", "properties": {"density": {"bar": "met", "least_change_taken_as_resolved": "12%"}, "Young's modulus": {"bar": "missed, with an error in a change of 21% (23% among films), against a bar of 11% and 64% for predicting no change", "least_change_taken_as_resolved": "26%"}, "refractive index": {"bar": "missed, with an error in a change of 4.1% among films, against a bar of 3.5% and 19% for predicting no change", "least_change_taken_as_resolved": "7%"}, "dielectric constant κ": {"bar": "missed, with an error in a change of 37% (45% among films), against a bar of 15% and 90% for predicting no change", "least_change_taken_as_resolved": "57%"}, "Tauc gap": {"bar": "missed, with an error in a change of 23%, against a bar of 9% and 39% for predicting no change", "least_change_taken_as_resolved": "26%"}, "mean bond length": {"bar": "missed, with an error in a change of 2.7% among films, against a bar of 2% and 22% for predicting no change", "least_change_taken_as_resolved": "4%"}, "mean coordination number": {"bar": "missed, with an error in a change of 13% (15% among films), against a bar of 10% and 69% for predicting no change", "least_change_taken_as_resolved": "17%"}}}, "atoms_in_the_cell": {"Ba": 7, "Hf": 29, "O": 65}, "density_g_per_cm3": 8.485, "youngs_modulus_gpa": 123.77, "mean_coordination": 6.583, "mean_bond_length_angstrom": 2.28, "formation_energy_ev_per_atom": -3.683, "static_dielectric_constant": 15.786, "refractive_index": 2.016, "tauc_gap_ev": 5.651, "bulk_modulus_gpa": 106.105, "shear_modulus_gpa": 47.4, "electronic_dielectric_constant": 3.952, "hse06_gap_between_levels_at_gamma_ev": 5.574, "failures": [], "structure_from_the_learned_potential": {"cubic_cell_side_angstrom": 11.247, "positions_angstrom": {"Ba": [[4.413, 1.757, 8.255], [7.987, 7.152, 10.989], [1.845, 6.079, 7.273], [8.527, 2.169, 2.701], [3.146, 9.266, 9.922], [4.21, 6.49, 3.879], [10.598, 11.19, 4.614]], "Hf": [[0.827, 11.122, 8.124], [10.559, 4.427, 0.507], [7.935, 5.808, 3.837], [6.946, 8.483, 5.475], [7.266, 0.798, 5.888], [1.76, 2.468, 5.791], [10.154, 8.632, 7.62], [9.435, 8.235, 2.731], [6.212, 10.479, 3.04], [6.585, 9.613, 8.528], [0.286, 4.957, 3.575], [6.282, 4.51, 6.352], [7.283, 3.319, 10.127], [3.504, 10.209, 5.774], [1.174, 2.8, 9.443], [2.827, 10.455, 2.496], [2.728, 2.975, 1.801], [9.735, 4.933, 8.553], [0.814, 8.087, 1.259], [2.173, 5.48, 11.199], [8.816, 10.459, 0.514], [5.637, 4.267, 1.275], [5.13, 5.87, 9.023], [4.697, 2.292, 4.397], [9.137, 0.905, 8.848], [9.536, 3.754, 5.777], [0.448, 0.537, 0.405], [1.208, 8.168, 4.405], [5.839, 0.608, 0.013]], "O": [[0.212, 6.256, 0.369], [2.515, 3.257, 10.928], [2.444, 8.437, 2.682], [10.216, 11.148, 10.322], [7.825, 9.664, 10.138], [2.202, 3.138, 7.66], [6.008, 2.332, 6.263], [7.384, 3.352, 0.911], [4.32, 10.92, 3.876], [7.663, 10.361, 4.741], [4.665, 10.673, 1.351], [8.744, 2.897, 8.732], [5.384, 2.429, 10.706], [9.886, 6.895, 8.621], [5.278, 10.822, 9.645], [11.134, 8.333, 5.947], [1.686, 0.704, 9.858], [6.393, 1.144, 3.977], [7.2, 0.28, 1.46], [5.767, 8.687, 3.857], [1.509, 10.014, 0.773], [2.633, 2.92, 3.888], [1.226, 4.378, 1.771], [4.767, 5.719, 7.099], [3.678, 4.953, 1.298], [0.607, 9.152, 8.611], [11.16, 2.513, 0.014], [3.513, 1.358, 5.772], [5.514, 9.795, 6.582], [8.961, 4.731, 10.495], [8.558, 7.778, 4.464], [9.978, 4.177, 2.329], [0.911, 0.831, 6.297], [4.71, 2.636, 2.26], [6.613, 6.416, 5.336], [0.115, 6.944, 2.886], [10.043, 10.7, 7.541], [2.904, 8.311, 5.651], [10.135, 0.313, 1.672], [4.881, 4.153, 4.893], [11.136, 9.272, 3.16], [6.303, 5.46, 2.633], [11.01, 1.689, 8.499], [0.446, 4.653, 9.725], [2.775, 10.639, 7.584], [6.107, 5.217, 10.758], [10.088, 8.77, 0.743], [10.952, 4.316, 7.13], [8.33, 4.865, 7.075], [1.917, 10.341, 4.369], [7.416, 0.231, 7.82], [7.884, 9.308, 2.03], [2.002, 1.061, 1.802], [5.713, 7.817, 9.124], [8.724, 6.523, 2.092], [0.076, 3.165, 4.727], [6.141, 4.065, 8.479], [7.996, 8.693, 7.301], [7.71, 3.976, 4.705], [9.866, 5.398, 4.643], [1.625, 6.034, 4.689], [3.237, 5.802, 9.503], [2.436, 7.421, 0.254], [7.716, 1.198, 10.383], [8.944, 1.754, 5.695]]}}, "structure_relaxed_by_dft": {"cubic_cell_side_angstrom": 11.199, "positions_angstrom": {"Ba": [[4.395, 1.745, 8.234], [7.919, 7.141, 10.943], [1.857, 6.126, 7.251], [8.521, 2.141, 2.716], [3.154, 9.209, 9.895], [4.195, 6.455, 3.829], [10.527, 11.103, 4.624]], "Hf": [[0.825, 11.061, 8.108], [10.483, 4.426, 0.519], [7.921, 5.765, 3.798], [6.919, 8.427, 5.436], [7.21, 0.763, 5.857], [1.742, 2.454, 5.779], [10.096, 8.596, 7.584], [9.398, 8.202, 2.703], [6.191, 10.423, 3.006], [6.553, 9.587, 8.483], [0.289, 4.933, 3.574], [6.248, 4.485, 6.312], [7.261, 3.314, 10.073], [3.49, 10.186, 5.755], [1.173, 2.793, 9.402], [2.814, 10.42, 2.49], [2.716, 2.971, 1.807], [9.701, 4.922, 8.519], [0.812, 8.062, 1.257], [2.146, 5.453, 11.166], [8.789, 10.422, 0.502], [5.616, 4.223, 1.252], [5.099, 5.845, 8.975], [4.676, 2.259, 4.372], [9.096, 0.905, 8.804], [9.495, 3.725, 5.766], [0.457, 0.544, 0.41], [1.218, 8.135, 4.383], [5.811, 0.63, 0.029]], "O": [[0.198, 6.251, 0.365], [2.507, 3.235, 10.89], [2.45, 8.404, 2.677], [10.192, 11.106, 10.271], [7.822, 9.645, 10.05], [2.211, 3.126, 7.637], [5.962, 2.309, 6.216], [7.375, 3.315, 0.915], [4.305, 10.884, 3.867], [7.65, 10.3, 4.694], [4.651, 10.624, 1.35], [8.719, 2.9, 8.686], [5.351, 2.454, 10.675], [9.813, 6.884, 8.605], [5.256, 10.788, 9.617], [11.069, 8.332, 5.902], [1.687, 0.711, 9.827], [6.375, 1.127, 3.944], [7.188, 0.281, 1.454], [5.732, 8.634, 3.825], [1.517, 9.973, 0.757], [2.611, 2.922, 3.879], [1.198, 4.373, 1.757], [4.734, 5.715, 7.05], [3.658, 4.907, 1.323], [0.614, 9.079, 8.572], [11.093, 2.512, 0.025], [3.48, 1.332, 5.752], [5.506, 9.804, 6.53], [8.9, 4.731, 10.446], [8.529, 7.736, 4.429], [9.912, 4.172, 2.349], [0.896, 0.812, 6.284], [4.692, 2.581, 2.234], [6.592, 6.372, 5.298], [0.102, 6.911, 2.883], [9.989, 10.647, 7.514], [2.895, 8.276, 5.652], [10.093, 0.304, 1.678], [4.862, 4.132, 4.842], [11.125, 9.235, 3.097], [6.291, 5.429, 2.597], [10.968, 1.683, 8.462], [0.43, 4.638, 9.708], [2.774, 10.592, 7.579], [6.076, 5.189, 10.701], [10.042, 8.741, 0.72], [10.931, 4.3, 7.104], [8.288, 4.849, 7.049], [1.905, 10.301, 4.365], [7.369, 0.242, 7.795], [7.82, 9.235, 1.979], [1.981, 1.058, 1.817], [5.68, 7.797, 9.091], [8.714, 6.487, 2.053], [0.059, 3.129, 4.703], [6.101, 4.041, 8.426], [7.952, 8.654, 7.251], [7.679, 3.94, 4.685], [9.829, 5.374, 4.646], [1.626, 6.01, 4.681], [3.213, 5.786, 9.466], [2.458, 7.376, 0.289], [7.677, 1.202, 10.333], [8.89, 1.724, 5.698]]}}, "run_times": ["melt and quench on the learned potential PET-MAD-S 1.6 (with VASP's single points, to correct its pressure), 6 runs (99 to 101 atoms): 4,856 to 14,527 s each on 4 vCPUs (AMD EPYC, Intel Xeon).", "r²SCAN+rVV10 relaxation in VASP, 6 runs (99 to 101 atoms): 347 to 1,986 s each on 16 vCPUs (AMD EPYC, Intel Xeon).", "r²SCAN response to a field in VASP, 4 runs (99 to 101 atoms): 1,092 to 2,416 s each on 16 vCPUs (AMD EPYC, Intel Xeon).", "r²SCAN+rVV10 force constants in VASP, 4 runs (99 to 101 atoms): 653 to 1,000 s each on 16 vCPUs (AMD EPYC).", "r²SCAN+rVV10 elastic constants in VASP, 6 runs (99 to 101 atoms): 1,037 to 1,641 s each on 16 vCPUs (AMD EPYC, Intel Xeon).", "HSE06 levels in VASP, 4 runs (99 to 101 atoms): 301 to 520 s each on 16 vCPUs (AMD EPYC, Intel Xeon).", "r²SCAN optical spectrum in VASP, 4 runs (99 to 101 atoms): 592 to 1,145 s each on 16 vCPUs (AMD EPYC, Intel Xeon)."]}